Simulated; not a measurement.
{"fragment": "N(CH3)2", "formula": "C2H6N", "face": "NiAl(110)", "about": "Part of a network of reactions for the thermal atomic layer deposition of NiAl on itself. The slab was cut from the crystal at rev-vdW-DF2's lattice (a = 2.881 Å), and is 6.2 Å thick, with its lowest 50% of atoms held and Al and Ni outermost. In rev-vdW-DF2 it had the lowest surface energy of 8 endings of 5 low-index faces that aren't polar, each in its smallest cell, at chemical potentials midway between those of the film's equilibria with its two neighbouring solids. In rev-vdW-DF2's tests of this slab with Cl, CO and an adatom, a finer k-mesh than the energies' moved an energy of adsorption by up to 0.02 eV (1.2%), a wider cell (where the site was the same) by 0.01 eV (1.1%), and more held layers by 0.04 eV (2.9%), where the percentages are of those energies' mean size.", "method": "Plane-wave PAW DFT. rev-vdW-DF2 made the structures and vibrations, from starts that learned potentials proposed, and r²SCAN+rVV10, optB88-vdW and RPBE are single points on those structures. optB88-vdW is close kin to rev-vdW-DF2, so their agreement shows little, and RPBE has no dispersion, so it binds large fragments too weakly. A star marks what is adsorbed. Each fragment is alone in its cell on a clean face, where a film that grows is crowded and rough. Energies are electronic, with no zero-point energy unless they say so. The slab is Al32Ni32, with its lowest 32 atoms held, in a cell of 0.94 nm² by 22.5 Å, with a dipole correction. Its k-mesh is 2×2 shifted for structures and 3×3 for energies, which are extrapolated from a Gaussian smearing of 0.2 eV. Each energy had a search for lower electronic states. rev-vdW-DF2's also tested for a magnet, and the other methods have spin only where it found one. Free molecules and solids were relaxed in rev-vdW-DF2 too, in cells and meshes of their own, and each method has one cutoff for them and the slab. Atoms count as bonded within 1.22 times the sum of their covalent radii plus 0.1 Å, and hollows of different stacking aren't told apart. Wavenumbers are with the slab held still, so by the reduced mass the stretch of a bond to one of its atoms is too low, by up to about half where that atom is much the lighter.", "search": "The learned potential PET-MAD relaxed 112 starts, which were made by docking it at random sites. It then tried 64 changes to the lowest. Another learned potential relaxed 144 more starts. DFT relaxed 3 of the proposed structures.", "known_errors": ["Against 9 binding energies of H, O and small molecules on Ru, Rh and Ir, derived from measurements, the mean absolute error was 0.33 eV (29% of the mean size) in rev-vdW-DF2, 0.49 (43%) in r²SCAN+rVV10, 0.33 (29%) in optB88-vdW and 0.29 (25%) in RPBE. In rev-vdW-DF2, all of them were too strong. RPBE's error is mostly that of NH₃ and two alkanes, which it binds too weakly or not at all. In rev-vdW-DF2, 7 differences between them of over 0.2 eV (0.61 on average) were 25% off, and 100% had the right sign. So rev-vdW-DF2 missed our pass mark (0.2 eV and 25%, with differences under 50% off and 85% right in sign). Trends between faces are barely tested. No measured case had a halogen, a precursor or a large ligand, or was on Mo or a compound.", "A random 75 early fragments were searched again, about three times as hard and from another seed. In rev-vdW-DF2 that found a state over 0.1 eV lower (3% of a mean formation energy) in 6 of them, by at most 0.8 eV. The larger ones among them had had about 50 to 65 starts on PET-MAD, where later ones have 112."], "first_starts_that_became_something_else_on_PET-MAD": {"CH3NCH2* + H*": 7}, "formation_energy_eV": {"reaction": "2 CH4(g) + NH3(g) → N(CH3)2* + 2.5 H2(g)", "rev-vdW-DF2": 1.47, "r²SCAN+rVV10": 1.7, "optB88-vdW": 1.35, "RPBE": 2.61, "range": "1.26 eV, 71% of their mean size (0.35 eV without RPBE)", "signs": "agree"}, "in_rev-vdW-DF2": {"bonded": "N to 2 Al", "bonds_to_the_slab_Å": {"N5–Al(s)": [2.06, 2.06]}, "own_bonds_Å": {"C1–H2": 1.1, "C1–H3": 1.1, "C1–H4": 1.1, "C1–N5": 1.48, "N5–C6": 1.48, "C6–H7": 1.1, "C6–H8": 1.1, "C6–H9": 1.1}, "bader_charge_e": -0.86, "bader_charges_e": {"C1": 0.29, "H2": 0.0, "H3": 0.0, "H4": 0.0, "N5": -1.46, "C6": 0.29, "H7": 0.0, "H8": 0.0, "H9": 0.0}, "work_function_eV": {"clean": 4.89, "with_it": 4.25}, "largest_move_of_a_slab_atom_Å": 0.23, "wavenumbers_cm-1": "103 117 150 205 209 238 252 370 463 863 1003 1065 1087 1122 1183 1375 1392 1401 1410 1427 1443 2874 2876 2940 2942 2954 2958", "poses_and_their_eV_above_it_on_the_structures_mesh": [["N to 2 Al", 0.0], ["N to 1 Al and 1 Ni", 0.05], ["N to 1 Al", 0.21]], "structure_Å": "C1 0.00 0.00 2.63; H2 -0.53 -0.73 3.28; H3 -0.75 0.53 2.03; H4 0.51 0.74 3.28; N5 0.97 -0.69 1.76; C6 1.95 -1.38 2.63; H7 1.44 -2.12 3.28; H8 2.48 -0.65 3.28; H9 2.70 -1.91 2.03; Al(s) 1.76 0.43 0.22; Al(s) 0.18 -1.81 0.22"}, "run_times": ["a search for a fragment's poses with the learned potential PET-MAD (73 atoms): 365 s on 16 vCPUs (AMD EPYC).", "relaxations with a learned potential, and not DFT (73 atoms): 12 s on one shared H100.", "rev-vdW-DF2 relaxation of a slab, 4 runs (64 to 73 atoms): 23 to 133 s each on 16 vCPUs (AMD EPYC).", "rev-vdW-DF2 single point on a slab, with a search for lower electronic states, 4 runs (64 to 73 atoms): 11 to 238 s each on 16 vCPUs (AMD EPYC).", "r²SCAN+rVV10 single point on a slab, with a search for lower electronic states, 2 runs (64 to 73 atoms): 71 to 95 s each on 16 vCPUs (AMD EPYC).", "optB88-vdW single point on a slab, with a search for lower electronic states, 2 runs (64 to 73 atoms): 18 to 38 s each on 16 vCPUs (AMD EPYC).", "RPBE single point on a slab, with a search for lower electronic states, 2 runs (64 to 73 atoms): 17 to 38 s each on 16 vCPUs (AMD EPYC).", "rev-vdW-DF2 force constants of an adsorbate by finite differences in the DFT code, 2 runs (73 atoms): 299 to 321 s each on 16 vCPUs (AMD EPYC)."]}